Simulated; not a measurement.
{"formula": "Ru0.5Cr0.5Si", "space_group": "P2_13", "property": "random alloy", "of": {"alloy": "Ru1-xCrxSi", "x": 0.5}, "method": {"name": "r²SCAN on a special quasirandom cell of 64 atoms, at 0 K and without the entropy of mixing", "program": "The DFT code, and icet 4.0 for the arrangement", "known_error": "We have no test on such alloys, and in our tests on eight alloys of two metals, the mixing energy missed the measured or fitted one by 17 meV per atom on average, and by 48 in Cu–Au."}, "notes": ["In our tests on metals, r²SCAN made strong magnets' moments 14% too large on average, and gave moments to many that have no magnetic order, which can also shift a mixing energy.", "The formation energy is relative to hcp Ru, antiferromagnetic bcc Cr and diamond Si.", "r²SCAN puts the magnetic metals Cr, Fe and Co too low in energy beside many of their compounds, so one that has been made can seem unstable, most of all where that element is among its competing phases. In our tests, the formation energies of CoSb, Co₂P, Zr₂Co, HfCo₂, FeGe, FeSi and Cr₃Si lay about 0.1 to 0.2 eV per atom above measured ones, but those of Pt's alloys with Cr or Fe (CrPt₃, FePt, FePt₃ and Fe₃Pt) lay about as far below."], "values": {"mixing_energy_meV_per_atom": -19.1, "interaction_parameter_eV_per_shared_site": -0.152, "formation_energy_eV_per_atom": -0.433, "net_spin_moment_μB_per_atom": null, "mean_sizes_of_spin_moments_in_atomic_spheres_μB": {"Cr": 1.74}, "density_g_per_cm3": 6.83, "volume_Å3_per_atom": 12.71, "volume_above_vegards_law_percent": 0.3}, "structure": {"cell": {"a": 4.668}, "sites": [[{"Ru": 0.5, "Cr": 0.5}, "4a", 0.1137, 0.1137, 0.1137], ["Si", "4a", 0.4066, 0.4066, 0.4066]], "relaxed_in": "r²SCAN", "starting_structure": "one between the relaxed RuSi and CrSi, both begun in the structure of RuSi, which is a calculated one from the Materials Project"}, "ground_state": {"method": "r²SCAN", "program": "dft", "energy_above_hull_meV_per_atom": 31}, "notes_on_the_results": {"notes": ["The cell has no gap in r²SCAN, so HSE06 wasn't run.", "Among measured and predicted phases the hull is of Ru2Si3 (Pbcn), Cr5Si3 (P6_3/mcm) and RuSi (P2_13), and lies 50 meV per atom below the end members in this structure, from which the mixing energy is taken.", "The mixing energy takes the end members on the cell's own k-points, and would be −19.1 meV per atom with them on their usual meshes. In our tests on small cells of metals, the k-points left errors of up to 4 meV per atom in the mixing energy.", "The cell's spins were started in the ferrimagnetic order that was found for CrSi. No other start was tried, so a lower state may exist, and a real alloy's spins may be disordered. The mixing energy is taken from each end member's own lowest state, which for RuSi has no moments.", "The cell's net moment of 0.15 μB per atom doesn't count as a value, since it depends on how this one arrangement shares the atoms between the two directions of spin.", "The structure is the supercell's average, in RuSi's symmetry, and the atoms lie up to 0.15 Å from its sites. A learned potential took the relaxation's first steps, and DFT finished it.", "The Cr₅Si₃ on the hull lies 29 meV per atom below a measured form, which is in space group I4/mcm (COD 1527284)."]}, "run_times": {"this_property": ["r²SCAN single point, 4 runs (8 atoms): from 2 s (108 k-points, light settings) to 4 s (432 k-points) on 4 vCPUs (AMD EPYC), summing to 13 s.", "r²SCAN relaxation (8 atoms, 250 k-points, 4 steps): 4 s on 4 vCPUs (AMD EPYC).", "r²SCAN single point with band energies, 3 runs (8 atoms, 250 k-points): from 4 s (bands at 42 k-points) to 6 s (bands at 71 k-points) on 4 vCPUs (AMD EPYC), summing to 14 s.", "The learned potential PET-OMat, first guess at the structure, which DFT may not use (8 atoms): 10 s on 4 vCPUs (AMD EPYC).", "r²SCAN single point, 9 runs (8 atoms): from 10 s (432 k-points, light settings) to 26 s (1,024 k-points, spin-polarised) on 4 vCPUs (Intel Xeon), summing to 2.6 min.", "r²SCAN single point, 18 runs: from 10 s (16 atoms, 6×6×6 k-mesh, spin-polarised, light settings) to 10 min (64 atoms, 150 k-points, spin-polarised) on 16 vCPUs (Intel Xeon), summing to 17 min.", "r²SCAN relaxation, 9 runs (spin-polarised): from 10 s (8 atoms, 432 k-points, 6 steps) to 11 min (64 atoms, 4×4×4 k-mesh, 4 steps) on 16 vCPUs (Intel Xeon), summing to 15 min.", "r²SCAN single point with band energies (8 atoms, 1,024 k-points, bands at 342 k-points, spin-polarised): 34 s on 16 vCPUs (Intel Xeon).", "The learned potential PET-OMat, relaxations of the shaken end members, with the choice of their supercell (64 atoms): 27 s on 4 vCPUs (AMD EPYC).", "icet and the learned potential PET-OMat, search for a special quasirandom structure, and its relaxation to start DFT from (64 atoms): 33 s on 4 vCPUs (AMD EPYC).", "r²SCAN relaxation, unconverged (64 atoms, 4×4×4 k-mesh, spin-polarised, 6 steps): 19 min on 16 vCPUs (Intel Xeon).", "Together these used 14 vCPU-hours.", "Its runs, timed or not, include those on its pure end members."]}}